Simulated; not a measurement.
{"formula": "TmAsS", "space_group": "Pnma", "property": "orbital make-up of the electronic states", "method": {"name": "r²SCAN, with Löwdin's projections of the states", "program": "our DFT code", "known_error": "In our tests on 61 crystals, our DFT code and VASP agreed within 0.05 eV on a centre and 1 point on a share nine times in ten, but another choice of orbitals often changes a share by 10 to 60% of itself, and typically moves a centre by 0.1 eV, or by 0.3 for an early metal's d and 0.7 for a metal's p."}, "notes": ["Our DFT code projects the states on free atoms' orbitals, made orthogonal by Löwdin's method, and our own script averages over energy, so counts and shares are approximate.", "A shell's centre is the mean energy of the middle 80% of its filled states, over all its element's atoms, and its marks are the means around their 10% and 90% points. Its count includes its share of the bonds, so a formally empty shell has one too.", "Energies are from the Fermi level, and states are counted down to −17 eV. A shell may have gaps between its marks, so its centre is a mean and needn't be a level. Weight in a distant band can pull a mark far out, and the centre too.", "Densities of states are of both spins, and are converged to about 5%, except beside narrow peaks and in dips. Those at the Fermi level are averaged over about 0.1 eV, so beside a steep edge they take in its tail.", "The rest of the states lies in shells that aren't named, such as most elements' outer s, or in no orbital, as between the atoms. Most metals' empty p shells aren't projected on, so their neighbours' counts and shares take in part of that weight.", "The d shell of Tm is wide enough to take in part of the neighbours' states, so its weight in the filled states and at the Fermi level can be too high.", "The remaining notes are on the crystal's structure and ground state.", "Tm is calculated as trivalent, with its 4f electrons held in the core, so their moment and levels are left out. Its PAW file is pslibrary's, regenerated with an added f projector that was set by agreement with VASP.", "Tm's empty 4f level may really lie below the conduction band, and narrow the gap."], "caution": "The crystal's structure or ground state is in some doubt; see the notes after the results.", "values": {"filled_shells": {"Tm 5d": {"electrons_per_atom": 2.0, "centre_eV": null, "lower_mark_eV": null, "upper_mark_eV": -1.3}, "As 4s": {"electrons_per_atom": 1.6, "centre_eV": -10.94, "lower_mark_eV": -13.9, "upper_mark_eV": -4.8}, "As 4p": {"electrons_per_atom": 3.4, "centre_eV": null, "lower_mark_eV": null, "upper_mark_eV": -1.1}, "S 3p": {"electrons_per_atom": 4.7, "centre_eV": -3.4, "lower_mark_eV": -5.2, "upper_mark_eV": -1.7}}, "states_at_the_fermi_level_per_eV_per_atom": 0.009, "mean_states_per_eV_per_atom_in_ranges_from_the_fermi_level": {"−1.5 to 0 eV": 0.26, "−0.3 to 0 eV": 0.006, "0 to 0.3 eV": 0.017, "0 to 1.5 eV": 0.12}, "shares_at_the_fermi_level_percent": {"As 4p": 73, "Tm 5d": 10, "As 4s": 9, "S 3p": 4, "the rest": 4}, "states_at_the_fermi_level_per_eV_per_atom_of_its_element": {"Tm 5d": 0.003, "As 4s": 0.003, "As 4p": 0.02, "S 3p": 0.001}}, "structure": {"cell": {"a": 16.728, "b": 3.768, "c": 3.791}, "sites": [["Tm", "4c", 0.1457, 0.25, 0.2365], ["As", "4c", 0.001, 0.25, 0.7227], ["S", "4c", 0.3127, 0.25, 0.2388]], "relaxed_in": "r²SCAN", "starting_structure": "a calculated one from the Materials Project"}, "ground_state": {"method": "r²SCAN", "program": "our DFT code", "energy_above_hull_meV_per_atom": 0, "magnetic_order_without_4f_moments": "none"}, "notes_on_the_results": {"notes": ["Part of Tm 5d lies far down, among the s bands, which pull its lower mark down to −12.6 eV, and can pull its centre too, which comes out at −4.39 eV, so neither is given as a value.", "Part of As 4p lies far down, among the s bands, which pull its lower mark down to −8.5 eV, and can pull its centre too, which comes out at −3.48 eV, so neither is given as a value.", "Within 1.5 eV of the Fermi level the density of states, per eV and atom and averaged over about 0.1 eV, is highest (0.52) at the lower end of that range. Within 1.5 eV of the Fermi level it is lowest (0.004) at −0.05 eV.", "The remaining notes are on the crystal's structure and ground state.", "Only estimates put some other structures of this formula higher, so one may still be lower. They rest partly on a stored DFT result in VASP's r²SCAN, shifted by a fit to the scale of our DFT code's r²SCAN, and partly on a structure that a learned potential relaxed, and DFT didn't.", "The ground state's bands, in r²SCAN, touch or overlap only slightly, and that functional can close a real gap."]}, "run_times": {"this_property": ["Our DFT code, r²SCAN single point with density of states (12 atoms, 192 k-points, 1,156-point k-mesh for the density of states): 29 s on 16 vCPUs (AMD EPYC)."]}}